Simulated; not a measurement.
{"step": "SiH4* + F* → SiH3* + HF*", "covered_by": "F*, 8 in the cell, or 5.1 a nm²", "face": "PtSi(011)", "about": "Part of a network of reactions for the thermal atomic layer deposition of PtSi on itself. The slab was cut from the crystal at rev-vdW-DF2's lattice (a = 5.657, b = 3.626, c = 5.967 Å), and is 8.2 Å thick, with its lowest 50% of atoms held and Si outermost. In rev-vdW-DF2 it had the lowest surface energy of 37 endings of 9 low-index faces that aren't polar, each in its smallest cell, at chemical potentials midway between those of the film's equilibria with its two neighbouring solids. In rev-vdW-DF2's tests of this slab with Cl, CO and an adatom, a finer k-mesh than the energies' moved an energy of adsorption by up to 0.02 eV (1.4%), and more held layers by 0.11 eV (9.7%), where the percentages are of those energies' mean size.", "method": "Plane-wave PAW DFT in our DFT code. rev-vdW-DF2 made the structures and vibrations, from starts that learned potentials proposed, and r²SCAN+rVV10, optB88-vdW and RPBE are single points on those structures. optB88-vdW is close kin to rev-vdW-DF2, so their agreement shows little. RPBE has no dispersion, so it binds large fragments too weakly, to the slab and to each other. A star marks what is adsorbed. Energies are electronic, with no zero-point energy unless they say so. PET-MAD ran with D3 dispersion. The slab is Pt48Si48, with its lowest 48 atoms held, in a cell of 1.58 nm² by 25 Å, with a dipole correction. Its k-mesh is 2×2 shifted for structures and 2×2 shifted for energies, which are extrapolated from a Gaussian smearing of 0.2 eV. Each energy had a search for lower electronic states. rev-vdW-DF2's also tested for a magnet, and the other methods have spin only where it found one. In a bond or a structure the slab's atoms are marked (s) and the layer's (l), and z is from the slab's highest atom under the layer alone. Atoms count as bonded within 1.22 times the sum of their covalent radii plus 0.1 Å, and hollows of different stacking aren't told apart. Wavenumbers are with the slab held still, so by the reduced mass the stretch of a bond to one of its atoms is too low, by up to about half where that atom is much the lighter. The layer is held still too, so the stretch of a heavy atom's bond to one of its light atoms can be several times too low. The layer's copies are spectators, and whatever the equation names is added to them. Every structure has that same count, which stay whole on the slab but are arranged anew, and its energy is taken against the layer alone, as its own search arranged it, which needn't be the lowest way. What is added can squeeze the spectators into the rest of a small cell, which can cost more than on a wide face at this coverage. Only a metal atom that is added, bare or in a complex, may bond to spectators, and not if one of its ligands is their like. Any other bond to one counts as another species, and so as another step. Whether such a layer would form, or last at a process's temperature, isn't tested here. Each reactant and product is at its lowest found, in a cell of its own with the whole layer. But SiH4* was sought by landing the free molecule, so a lower form may lie behind a barrier. A path may pass through such a form, and the values still count from the given one.", "the_layer_alone_in_rev-vdW-DF2": {"copies_by_their_bonds": {"F to 1 Si": 8}}, "search": "The learned potential PET-MAD began 18 scans and 40 guesses with the bonds half made, tried tops in 112 further arrangements of the spectators, and refined the lowest. DFT tried 2 of its lowest paths, and a lower one may exist. Moves between sites, of the spectators too, are taken to be faster than the step.", "known_errors": ["Against 15 barriers of small molecules on Ru, Rh, Ir and NiAl, derived from measurements (three are those of functionals that match molecular beams, one of them RPBE), the mean absolute error was 0.41 eV (46% of the mean size) in rev-vdW-DF2, 0.50 (55%) in r²SCAN+rVV10, 0.35 (39%) in optB88-vdW and 0.16 (18%) in RPBE. On average rev-vdW-DF2 put the 7 from the gas 0.56 eV (77%) too low, the 5 splittings on the surface 0.29 eV (31%) too low and the 3 recombinations 0.28 eV (22%) too high. In rev-vdW-DF2, 29 differences between them of over 0.2 eV (0.87 on average) were 58% off, and 86% had the right sign. So rev-vdW-DF2 missed our pass mark (0.2 eV and 25%, with differences under 50% off and 85% right in sign). RPBE met it. Trends between faces are barely tested. No measured case had a halogen, a precursor or a large ligand, or was on Mo or a silicide.", "That check is of clean faces. Among spectators only two values were checked, water's binding among O on Ru and CO's barrier to burning among O on Rh (with 0.44 of a layer, against the measured 0.5), and the mean absolute error was 0.18 eV (20% of the mean size) in rev-vdW-DF2, 0.33 (37%) in r²SCAN+rVV10, 0.18 (21%) in optB88-vdW and 0.27 (30%) in RPBE. These are too few for a pass.", "A lower arrangement may exist. A fragment that is no step's reactant has seldom had such a start.", "Of 161 random states and tops on covered faces, a search twice as long from another seed found one lower by over 0.1 eV for 29 (18%), by 1.12 eV at most, and only a higher one for 25. It found one for 1 of the 2 that had none.", "In 14 random cases with no spin in the narrower cells, VASP's r²SCAN+rVV10 gave the saddles' heights over their two ends within 0.008 eV of this program's on average (1.0% of their mean size), and 0.04 eV at worst."], "outcome": "The top is a saddle that was converged on DFT's forces, with a negative curvature along its mode. DFT relaxations from its two sides gave the structures before and after it. Those could stop at 0.05 eV/Å, so either may be a shelf and no true minimum.", "top_above_the_reactants_eV": {"covered": {"rev-vdW-DF2": 1.92, "r²SCAN+rVV10": 2.07, "optB88-vdW": 2.08, "RPBE": 2.15, "range": "0.23 eV, 11% of their mean size (0.16 eV without RPBE)"}, "clean": {"rev-vdW-DF2": 1.85, "r²SCAN+rVV10": 1.88, "optB88-vdW": 2.02, "RPBE": 1.96}}, "top_above_the_products_eV": {"covered": {"rev-vdW-DF2": 1.48, "r²SCAN+rVV10": 1.59, "optB88-vdW": 1.46, "RPBE": 1.7, "range": "0.24 eV, 15% of their mean size (0.13 eV without RPBE)"}, "clean": {"rev-vdW-DF2": 0.96, "r²SCAN+rVV10": 0.91, "optB88-vdW": 1.04, "RPBE": 1.11}}, "reaction_energy_eV": {"covered": {"rev-vdW-DF2": 0.44, "r²SCAN+rVV10": 0.48, "optB88-vdW": 0.61, "RPBE": 0.45, "range": "0.17 eV, 34% of their mean size (0.17 eV without RPBE)", "signs": "agree"}, "clean": {"rev-vdW-DF2": 0.89, "r²SCAN+rVV10": 0.97, "optB88-vdW": 0.98, "RPBE": 0.85}}, "rise_of_the_top_from_the_clean_face_eV": {"rev-vdW-DF2": 1.02, "r²SCAN+rVV10": 1.21, "optB88-vdW": 0.91, "RPBE": 1.46, "range": "0.55 eV, 48% of their mean size (0.30 eV without RPBE)", "signs": "agree"}, "rates": {"about": "By transition-state theory, at kT/h over the highest in free energy of the top and the two sides, with no tunnelling, diffusion or count of equivalent paths. Where two fragments meet, a constant is per site, and is to be multiplied by both coverages. The adsorbate's atoms vibrate harmonically on a rigid slab, with imaginary modes and those under 50 cm⁻¹ raised to that, which understates the entropy of what is loosely bound. They leave out the layer's own vibrations and the entropy of its arrangements.", "°C": [200, 300, 400], "forward": {"rev-vdW-DF2_zero_point_change_to_the_top_eV": -0.05, "rev-vdW-DF2_prefactor_over_the_top_at_300_°C_per_s": "7.7e+11", "log10_rate_constant_per_s": {"rev-vdW-DF2": [-8.0, -4.5, -2.1], "r²SCAN+rVV10": [-9.6, -5.8, -3.2], "optB88-vdW": [-9.7, -5.9, -3.2], "RPBE": [-10.5, -6.6, -3.8], "range": [2.5, 2.1, 1.7], "range_without_RPBE": [1.7, 1.4, 1.1]}}, "backward": {"rev-vdW-DF2_zero_point_change_to_the_top_eV": -0.13, "rev-vdW-DF2_prefactor_over_the_top_at_300_°C_per_s": "5.3e+11", "log10_rate_constant_per_s": {"rev-vdW-DF2": [-2.7, -0.2, 1.6], "r²SCAN+rVV10": [-3.8, -1.1, 0.8], "optB88-vdW": [-2.5, 0.0, 1.7], "RPBE": [-5.1, -2.2, -0.1], "range": [2.6, 2.2, 1.8], "range_without_RPBE": [1.3, 1.1, 0.9]}}}, "in_rev-vdW-DF2": {"apart": {"SiH4*": "no bond to the slab", "F*": "F to 1 Si", "HF*": "it lies clear of the slab", "SiH3*": "Si to 1 Pt"}, "along_the_path": {"before": {"eV_against_the_top_on_the_structures_mesh": -0.36, "parting_Si1–H4_Å": 1.57, "forming_H4–F6_Å": 3.37, "bonded": "H to 1 Pt; F to 1 Pt"}, "top": {"eV_against_the_top_on_the_structures_mesh": 0.0, "parting_Si1–H4_Å": 2.21, "forming_H4–F6_Å": 1.75, "bonded": "Si to 1 Pt; H to 1 Pt; F to 1 Pt"}, "after": {"eV_against_the_top_on_the_structures_mesh": -1.44, "parting_Si1–H4_Å": 2.86, "forming_H4–F6_Å": 0.95, "bonded": "Si to 1 Pt"}}, "at_the_top": {"bonds_to_the_slab_Å": {"Si1–Pt(s)": [2.51], "H4–Pt(s)": [1.68], "F6–Pt(s)": [2.2]}, "own_bonds_Å": {"Si1–H2": 1.49, "Si1–H3": 1.48, "Si1–H5": 1.49}, "bader_charge_e": -0.03, "bader_charges_e": {"Si1": 2.35, "H2": -0.64, "H3": -0.62, "H4": 0.14, "H5": -0.61, "F6": -0.65}, "work_function_eV": {"the_layer_alone": 6.17, "with_it": 6.09}, "wavenumbers_cm-1": "156i 103 112 121 235 247 301 403 512 548 625 847 918 930 1414 2167 2201 2213", "to_the_nearest_spectators_Å": ["F6–F(l) 3.01", "Si1–F(l) 3.15", "Si1–F(l) 3.23"], "structure_Å": "Si1 0.00 0.00 2.04; H2 -0.58 -1.37 2.11; H3 -0.80 0.96 2.83; H4 1.27 0.99 0.51; H5 1.41 -0.01 2.50; F6 2.74 1.82 0.95; Pt(s) -0.15 0.72 -0.37; Pt(s) 3.91 2.09 -0.89; F(l) 4.88 -0.21 1.54; F(l) -3.07 0.51 1.54; F(l) 2.01 -2.47 1.50"}}, "doubts": ["Some of these results are doubtful; see the notes after them."], "notes_on_the_results": {"doubts": ["On PET-MAD 14 of 56 starts of SiH4* broke up, so it may split where it reaches the slab, as most of those starts put it in a ready hole in the layer. Its state is only the lowest that stayed whole.", "F*, with the layer, moves an atom of the slab by about 1.75 Å, so it doesn't simply lie on the face as that was cut."]}, "run_times": ["a search for a fragment's layers with the learned potential PET-MAD (120 atoms): 4,439 s on 16 vCPUs (AMD EPYC).", "anneals by molecular dynamics, and relaxations with a learned potential, and not DFT (104 atoms): 102 s on one shared H100.", "relaxations with a learned potential, and not DFT (104 atoms): 1 s on one shared H100.", "rev-vdW-DF2 relaxation of a slab in our DFT code, 3 runs (104 atoms): 104 to 211 s each on 16 vCPUs (AMD EPYC, Intel Xeon).", "rev-vdW-DF2 single point on a slab in our DFT code, with a search for lower electronic states, 3 runs (104 to 110 atoms): 52 to 691 s each on 16 vCPUs (AMD EPYC, Intel Xeon).", "a search for a fragment's poses with the learned potential PET-MAD (101 atoms): 230 s on 16 vCPUs (Intel Xeon).", "a search for a step's saddles with the learned potential PET-MAD, 2 runs (102 to 110 atoms): 2,751 to 4,887 s each on 16 vCPUs (Intel Xeon).", "a search for a fragment's poses among spectators with the learned potential PET-MAD (109 atoms): 553 s on 16 vCPUs (Intel Xeon).", "rev-vdW-DF2 search for a saddle and its ends in our DFT code, with the learned potential PET-MAD choosing the steps (110 atoms): 866 s on 16 vCPUs (AMD EPYC).", "r²SCAN+rVV10 single point on a slab in our DFT code, with a search for lower electronic states, 2 runs (104 to 110 atoms): 228 to 255 s each on 16 vCPUs (AMD EPYC, Intel Xeon).", "optB88-vdW single point on a slab in our DFT code, with a search for lower electronic states, 2 runs (104 to 110 atoms): 65 to 87 s each on 16 vCPUs (AMD EPYC, Intel Xeon).", "RPBE single point on a slab in our DFT code, with a search for lower electronic states, 2 runs (104 to 110 atoms): 36 to 57 s each on 16 vCPUs (AMD EPYC, Intel Xeon).", "rev-vdW-DF2 force constants of an adsorbate by finite differences in our DFT code (110 atoms): 1,427 s on 16 vCPUs (Intel Xeon)."]}